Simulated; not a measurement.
{"material": "amorphous Si₁₁Se₈₉", "nominal_atomic_percent": {"Se": 89.0, "Si": 11.0}, "how_its_cells_were_made": "A learned potential (a NEP) cooled 6 melts of about 100 atoms (starting temperature 1200 K) at 0.7 K/ps, under 0.3 GPa, and another, PET-MAD, annealed them. VASP, in r²SCAN+rVV10 without spin, then relaxed each glass's atoms and volume at 0 K. The melts were cooled under a load, which was chosen to bring six trial glasses near their measured densities. So fast a quench leaves more disorder than a real glass has, and the composition may really crystallise or unmix.", "cell": "Number 2 of 6. One cell's values scatter about the glass's.", "atoms_in_the_cell": {"Se": 89, "Si": 11}, "structure": {"method": "A learned potential's quench, last relaxed in r²SCAN+rVV10 by our DFT code.", "cubic_cell_side_angstrom": 14.604, "positions_angstrom": {"Se": [[7.3, 6.19, 6.86], [8.31, 10.02, 11.49], [0.29, 11.32, 4.34], [13.67, 5.34, 13.04], [3.44, 1.21, 14.13], [2.87, 9.22, 4.53], [13.79, 1.71, 2.67], [8.13, 7.78, 12.07], [9.22, 7.08, 1.9], [12.44, 11.72, 1.46], [10.71, 5.42, 10.4], [0.01, 5.38, 2.13], [9.24, 12.28, 3.43], [7.03, 9.82, 5.02], [9.5, 7.28, 4.25], [7.3, 3.93, 10.72], [6.24, 6.96, 8.72], [2.92, 4.2, 12.69], [14.1, 13.05, 5.79], [12.71, 3.41, 14.04], [13.67, 8.59, 14.55], [0.33, 0.49, 12.31], [2.55, 1.03, 7.7], [6.42, 13.66, 12.48], [8.46, 9.26, 1.38], [7.13, 14.24, 10.29], [7.68, 11.08, 8.1], [10.08, 1.84, 9.58], [2.58, 11.59, 7.49], [1.5, 9.35, 10.86], [1.62, 7.74, 12.5], [4.78, 5.74, 12.36], [5.45, 12.83, 3.72], [10.42, 2.23, 11.9], [11.16, 10.52, 5.36], [4.43, 5.44, 9.1], [7.59, 13.05, 6.78], [11.59, 4.11, 4.78], [3.32, 5.42, 7.07], [4.54, 3.8, 5.82], [5.25, 11.64, 12.68], [5.68, 10.91, 9.27], [12.84, 1.36, 6.74], [8.51, 13.77, 1.8], [8.62, 4.17, 7.26], [11.09, 4.25, 2.47], [13.49, 3.22, 10.07], [9.75, 11.87, 14.17], [13.57, 9.87, 7.8], [5.39, 7.68, 2.51], [3.27, 8.43, 14.05], [12.37, 9.42, 1.74], [1.99, 4.09, 2.0], [10.79, 0.06, 6.86], [1.45, 8.67, 2.75], [2.57, 3.14, 10.64], [1.18, 1.91, 13.98], [11.39, 12.93, 8.3], [3.99, 9.79, 8.06], [2.26, 12.73, 9.52], [12.3, 7.24, 13.14], [3.03, 12.35, 13.1], [9.46, 7.35, 10.09], [8.37, 1.59, 4.36], [13.83, 13.54, 13.7], [5.91, 1.26, 9.12], [11.93, 0.1, 14.5], [2.14, 9.94, 0.88], [5.35, 5.58, 0.03], [13.79, 1.22, 8.84], [5.83, 11.49, 1.79], [7.0, 2.14, 13.99], [4.69, 0.03, 7.48], [10.11, 14.01, 13.19], [0.8, 3.49, 5.56], [9.68, 1.07, 2.48], [10.45, 10.54, 12.37], [7.17, 4.43, 2.64], [14.59, 12.37, 10.04], [9.09, 4.93, 13.94], [3.23, 13.66, 0.43], [0.87, 4.34, 9.53], [0.03, 12.3, 2.26], [14.53, 10.89, 11.86], [11.04, 7.08, 7.17], [6.4, 2.31, 3.34], [13.39, 7.5, 4.67], [4.35, 7.39, 4.6], [2.76, 1.05, 3.92]], "Si": [[7.16, 4.21, 0.35], [7.34, 12.06, 4.72], [1.13, 2.58, 3.49], [13.17, 3.68, 1.68], [2.76, 2.34, 5.85], [11.45, 6.36, 5.03], [8.45, 3.22, 12.56], [9.2, 3.97, 9.44], [12.32, 8.77, 6.27], [12.56, 11.67, 6.76], [6.65, 9.55, 2.78]]}}, "density": {"method": "The volume that VASP's r²SCAN+rVV10 gave after the learned potential's quench.", "known_error": "It was about 4% under the measured density in 32 chalcogenide glasses and films.", "g_per_cm3": 3.91}, "thermal_conductivity": {"method": "Calculated by the harmonic theory of Allen and Feldman, in r²SCAN+rVV10 without spin, by our plane-wave PAW DFT code. That relaxed the cell's atoms again at its volume, to 0.003 eV/Å, and found its force constants by perturbation theory, at 300 eV and Γ. They were interpolated to 4×4×4 wavevectors, with the long-ranged forces of the Born charges. A mode's diffusivity sums its couplings to the others by the heat flux, and we gave that sum's delta function a Gaussian's standard deviation of 0.39 meV, which is four spacings of the lower half of the modes. The modes have Bose–Einstein statistics, and the structure is frozen at every temperature. Anharmonicity, the long free paths of sound waves, any electrons' heat and a film's interfaces are left out.", "known_error": "It usually reads low, and it failed its check on changes. For about 35 chalcogenide glasses and films at room temperature, it gave a median of about 0.75 of the measured value, and 0.6 to 1.15 for eight in ten. Most bulk selenides read about 0.7, as did Ge₂Sb₂Te₅, the best-measured film, while one laboratory's films and two Te-rich glasses mostly read high. It followed the changes among bulk Ge–Ga–Se glasses, but among like tellurides it did worse than assuming none. Other temperatures are unchecked, and many such glasses soften or crystallise below 600 K.", "cautions": ["Some of these results are doubtful; see the notes after them."], "at_300_k_w_per_m_k": 0.124, "along_x_y_and_z_at_300_k_w_per_m_k": [0.115, 0.134, 0.124], "by_temperature_w_per_m_k": {"100 K": 0.114, "150 K": 0.119, "200 K": 0.122, "250 K": 0.123, "300 K": 0.124, "400 K": 0.125, "500 K": 0.125, "600 K": 0.126}, "notes_on_the_results": {"cautions": ["In this cell, some interpolated modes away from Γ are imaginary, and are left out."]}}, "dielectric_response": {"method": "Perturbation theory in r²SCAN+rVV10 by our DFT code, on one shifted k-point, with the ions' part from the harmonic modes at Γ. One soft mode can dominate that part in a cell.", "known_error": "These weren't checked against measurements, and defect levels in a quenched cell's gap can inflate them. In 99 chalcogenide cells the electronic constant was a median 6% above that of a method in VASP, and the static one 9%.", "electronic_dielectric_constant": 6.15, "static_dielectric_constant": 7.25, "mean_born_charges_e": {"Se": -0.28, "Si": 2.27}}, "run_times": ["r²SCAN+rVV10 relaxation, perturbation theory with a field and Allen–Feldman sums in our DFT code (100 atoms): 996 s on 16 vCPUs (AMD EPYC)."]}